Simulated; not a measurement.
{"formula": "NaClO4·2H2O", "space_group": "P-1", "property": "electric field gradients and quadrupole couplings", "method": {"name": "r²SCAN+rVV10", "program": "dft", "known_error": "In our tests on 74 crystals, 83 quadrupole couplings of various elements lay typically 10% from the measured ones, and within 25% four times in five, though small ones can be far off."}, "notes": ["The gradients are for atoms at rest. Vzz is the tensor's principal value of largest size. A coupling is the size of eQVzz/h, for the isotope's tabulated quadrupole moment Q (Stone, IAEA, INDC(NDS)-0833, 2021). A site's number counts its element's sites in the structure's order.", "Our tests had no ²H. Where water or a CH₃, NH₃ or NH₄ group turns, a measured coupling is an average, and can be far smaller.", "The remaining notes are on the crystal's structure and ground state.", "The gap in r²SCAN+rVV10 is typically 20 to 30% too narrow, by our tests."], "caution": "Some of these results are doubtful; see the notes after them.", "values": {"sites": {"Na": {"Vzz_1e21_V_per_m2": -0.53, "asymmetry": 0.82, "isotope": "23Na", "quadrupole_coupling_size_MHz": 1.34, "highest_NQR_line_MHz": 0.739}, "H1": {"Vzz_1e21_V_per_m2": 3.86, "asymmetry": 0.12, "isotope": "2H", "quadrupole_coupling_size_MHz": 0.267, "highest_NQR_line_MHz": 0.208}, "H2": {"Vzz_1e21_V_per_m2": 4.15, "asymmetry": 0.11, "isotope": "2H", "quadrupole_coupling_size_MHz": 0.286, "highest_NQR_line_MHz": 0.223}, "H3": {"Vzz_1e21_V_per_m2": 4.14, "asymmetry": 0.12, "isotope": "2H", "quadrupole_coupling_size_MHz": 0.286, "highest_NQR_line_MHz": 0.223}, "H4": {"Vzz_1e21_V_per_m2": 3.82, "asymmetry": 0.13, "isotope": "2H", "quadrupole_coupling_size_MHz": 0.264, "highest_NQR_line_MHz": 0.206}, "Cl": {"Vzz_1e21_V_per_m2": 0.62, "asymmetry": 0.76, "Vzz_axis": "towards a neighbouring O", "isotope": "35Cl", "quadrupole_coupling_size_MHz": 1.23, "highest_NQR_line_MHz": 0.673}, "O1": {"Vzz_1e21_V_per_m2": 19.4, "asymmetry": 0.02, "isotope": "17O", "quadrupole_coupling_size_MHz": 12.0, "highest_NQR_line_MHz": 3.61}, "O2": {"Vzz_1e21_V_per_m2": -14.6, "asymmetry": 0.81, "isotope": "17O", "quadrupole_coupling_size_MHz": 9.03, "highest_NQR_line_MHz": 2.46}, "O3": {"Vzz_1e21_V_per_m2": 19.6, "asymmetry": 0.03, "isotope": "17O", "quadrupole_coupling_size_MHz": 12.1, "highest_NQR_line_MHz": 3.63}, "O4": {"Vzz_1e21_V_per_m2": 19.8, "asymmetry": 0.03, "isotope": "17O", "quadrupole_coupling_size_MHz": 12.2, "highest_NQR_line_MHz": 3.67}, "O5": {"Vzz_1e21_V_per_m2": 20.0, "asymmetry": 0.04, "isotope": "17O", "quadrupole_coupling_size_MHz": 12.4, "highest_NQR_line_MHz": 3.71}, "O6": {"Vzz_1e21_V_per_m2": -14.8, "asymmetry": 0.78, "isotope": "17O", "quadrupole_coupling_size_MHz": 9.19, "highest_NQR_line_MHz": 2.52}}}, "structure": {"cell": {"a": 6.012, "b": 6.895, "c": 7.399, "alpha": 63.9, "beta": 84.4, "gamma": 68.81}, "sites": [["Na", "2i", 0.2067, 0.1092, 0.0121], ["H", "2i", 0.1463, 0.6947, 0.3107], ["H", "2i", 0.2711, 0.6107, 0.1544], ["H", "2i", 0.4523, 0.1743, 0.6405], ["H", "2i", 0.4478, 0.929, 0.7257], ["Cl", "2i", 0.2218, 0.6451, 0.7242], ["O", "2i", 0.0303, 0.8432, 0.7263], ["O", "2i", 0.1612, 0.7465, 0.1664], ["O", "2i", 0.1542, 0.5675, 0.5929], ["O", "2i", 0.2816, 0.4581, 0.9269], ["O", "2i", 0.4335, 0.7068, 0.6528], ["O", "2i", 0.4529, 0.0439, 0.7661]], "relaxed_in": "r²SCAN+rVV10", "starting_structure": "a calculated one from the Materials Project"}, "ground_state": {"method": "r²SCAN+rVV10", "program": "dft", "energy_above_hull_meV_per_atom": 32, "magnetic_order": "none"}, "notes_on_the_results": {"notes": ["By Löwdin's projections, Cl's p orbital along the axis of Vzz holds 1.01 electrons, and the two across it 1.00 each on average. These counts move charge from anions to cations, so they compare only between sites with like neighbours, and to about 0.03 electron. In our tests an imbalance of under 0.2 electron followed the gradient poorly.", "Where the asymmetry is near 1, Vzz's sign and axis say little."]}, "run_times": {"this_property": ["r²SCAN+rVV10 single point with electric field gradients (24 atoms, 150 k-points): 13 s on 16 vCPUs (AMD EPYC).", "r²SCAN+rVV10 single point (24 atoms, 150 k-points): 15 s on 16 vCPUs (AMD EPYC).", "Together these used 7.5 vCPU-minutes."]}}